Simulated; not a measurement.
{"formula": "Ca2NiRh4As3", "space_group": "P-4m2", "property": "magnetocrystalline anisotropy and orbital moments", "method": {"name": "r²SCAN with spin–orbit coupling, in the projected form, by second variation, summed by tetrahedra", "program": "dft", "known_error": "On 20 ferromagnetic metals in our tests, given their measured structures and orders, it had the measured easy direction for 16 and the anisotropy constant within a factor of two for 10, but another order can reverse its sign. r²SCAN has no unique form for spins that can tilt. On 60 random magnets with small cells, in the DFT code but with smearing, older PAW data and coarser k-meshes, the spin–orbit part in its multicollinear form, which we trust less, differed from the projected form's by a median of 21%, and had the other sign for 6. In the projected form, second variation came within 10% of self-consistent runs for 56 of the 58 of those that had both."}, "notes": ["The anisotropy is for 0 K, and includes the dipolar energy. We haven't tested the orbital moments against measurements.", "An element's sites are numbered as they come in the structure.", "The remaining notes are on the crystal's structure and ground state.", "r²SCAN can give a metal moments that are too large, or that the real one lacks, and can choose the wrong order."], "values": {"anisotropy_constant_MJ_per_m3": -0.27, "anisotropy_energy_meV_per_magnetic_atom": -0.29, "easy_plane_at_right_angles_to": "c", "direction_is_clear_of_the_k_point_error": true, "spin_magnetisation_T": 0.07, "orbital_moments_μB": {"spins along c": {"Ni": 0.052, "Rh1": 0.002, "Rh2": 0.002, "Rh3": 0.011, "As1": 0.003}, "spins along a": {"Ni": 0.077, "Rh1": 0.0, "Rh2": 0.002, "Rh3": 0.01, "As1": 0.001}}}, "structure": {"cell": {"a": 4.148, "c": 10.027}, "sites": [["Ca", "2g", 0, 0.5, 0.2414], ["Ni", "1a", 0, 0, 0], ["Rh", "1c", 0.5, 0.5, 0.5], ["Rh", "1d", 0, 0, 0.5], ["Rh", "2g", 0, 0.5, 0.8743], ["As", "1b", 0.5, 0.5, 0], ["As", "2g", 0, 0.5, 0.6373]], "relaxed_in": "r²SCAN", "starting_structure": "a calculated one from the Alexandria database"}, "ground_state": {"method": "r²SCAN", "program": "dft", "energy_above_hull_meV_per_atom": 43, "magnetic_order": "ferromagnetic"}, "notes_on_the_results": {"notes": ["Spin–orbit coupling is added to the collinear state by second variation. In r²SCAN the spin moments within atomic spheres are Ni 0.72, Rh2 −0.04, Rh3 0.19 μB.", "The spins lie in the plane at right angles to c. Along c they cost 0.290 meV per magnetic atom more, so K = −0.270 MJ/m³, to within about 0.031 from the k-points and how they are summed.", "In meV per magnetic atom, the energy along a less that along c is made of −0.353 from spin–orbit coupling in second variation with smearing, +0.066 from removing the smearing and −0.003 from the dipolar fields between the atoms (without a sample's shape). Half the change in each element's spin–orbit energy is Ca +0.000, Ni −0.091, Rh −0.267, As +0.018. That splits what two elements cause together equally between them, and would add up to the first part if second order were exact.", "Orbital moments are means over a site's atoms, projected on orthogonalised (Löwdin) atomic orbitals, in second variation, and positive where parallel to the atom's spin.", "The anisotropy field 2|K|/M would be 9.5 T, but no field, magnetic hardness or energy product is given as a value where μ₀M is under 0.2 T.", "The dipolar part is summed over the spin density of the run without spin–orbit coupling. It leaves out each atom's field on itself, taking an atom to be all the points that lie nearest to it. With touching spheres as the atoms, it would be −0.004 meV per magnetic atom, in place of −0.003.", "In its projected form, r²SCAN sees the spin density only along the direction that is being tested, so a tilt of the spins away from that direction has no exchange field.", "The finest k-mesh has 8,748 points. The directions' energies are summed on it by tetrahedra, which have no smearing but converge more slowly with the k-mesh. The density, the spin and orbital moments and the elements' shares have a Gaussian smearing of 0.1 eV. The PAW data and the cutoff, of 528 eV, are the defaults of the DFT code."]}, "run_times": {"this_property": ["r²SCAN single point (10 atoms, 324 k-points, spin-polarised): 2.4 min on 4 vCPUs (Intel Xeon).", "NumPy and SciPy, dipolar sum over the spin density: 16 s on 4 vCPUs (Intel Xeon).", "r²SCAN single point with force-theorem magnetic anisotropy, continued from the converged state, 2 runs (10 atoms, 324 k-points, spin-polarised): 23 min (2,592-point k-mesh for the non-self-consistent bands) and 45 min (8,748-point k-mesh for the non-self-consistent bands) on 4 vCPUs (Intel Xeon).", "Together these used 4.7 vCPU-hours."]}}